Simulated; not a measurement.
{"formula": "LaCo", "space_group": "R-3m", "property": "magnetic moments under pressure", "method": {"name": "r²SCAN+rVV10, from cells of slightly less and more volume with the shape and atoms relaxed, at 0 K", "program": "dft", "known_error": "In our tests of r²SCAN on three strongly magnetic metals, the net moment's fall with pressure was within 12% of the measured one in two of them, but three times too small in YFe₂, and in 29 crystals whose d ln m/d ln V was 1 or more, another meta-GGA found no magnetic order in half, and typically differed by a factor of two in the rest."}, "notes": ["The remaining notes are on the crystal's structure and ground state.", "r²SCAN puts the magnetic metals Cr, Fe and Co too low in energy beside many of their compounds, so one that has been made can seem unstable, most of all where that element is among its competing phases.", "r²SCAN+rVV10 can give a metal moments that are too large, or that the real one lacks, and can choose the wrong order."], "caution": "The crystal's structure or ground state is in some doubt; see the notes after the results.", "structure": {"cell": {"a": 4.009, "c": 21.716}, "sites": [["La", "6c", 0, 0, 0.092], ["Co", "6c", 0, 0, 0.3332]], "relaxed_in": "r²SCAN+rVV10", "starting_structure": "a calculated one from the Open Quantum Materials Database"}, "values": {"log_moment_slope_with_log_volume": 0.25, "hydrostatic_bulk_modulus_GPa": 42.4}, "ground_state": {"method": "r²SCAN+rVV10", "program": "dft", "energy_above_hull_meV_per_atom": 54, "magnetic_order": "ferromagnetic"}, "notes_on_the_results": {"notes": ["With 2% less and more volume (steps of 0.02 in ln V), and the shape and atoms relaxed, in the same magnetic order, the pressure changes by +0.88 and −0.82 GPa, which is a bulk modulus of 42.4 GPa. Each 1% of volume changes a by 0.28% and c by 0.45%.", "The integral of the spin density's size, which is 1.33 μB per atom, changes by −0.67% when squeezed and by +0.31% when stretched, so d ln m/d ln V is 0.25. The net moment changes by 0.000 and −0.010 μB per formula unit.", "The remaining notes are on the crystal's structure and ground state.", "The crystal's strongest bonds, judged by their lengths, formed layers before its relaxation, and now form a three-dimensional network.", "The crystal lies 54 meV per atom above another structure of this formula, one from our own calculations in space group P6_3/mmc."]}, "run_times": {"this_property": ["r²SCAN+rVV10 relaxation in a fixed cell, 5 runs (4 atoms, 2,646 k-points, spin-polarised): from 17 s (1 step) to 45 s (3 steps) on 16 vCPUs (Intel Xeon), summing to 3.2 min."]}}